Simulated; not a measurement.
{"material": "amorphous SiO₂/largely crystalline HfO₂ with an oxide layer of 75% Ba and 25% Eu", "family": "dipole layers between amorphous silica and largely crystalline hafnia", "design": {"dopant": "Eu", "codopant": "Ba", "share": 75}, "added_cations_1e14_per_cm2": {"Ba": 5.44, "Eu": 1.81}, "method": "Learned potentials made this structure. NEP89 quenched the two films, and PET-MAD relaxed them, and then, with every mass set to 25 u, melted the middle of the stack at 5000 K, held it at 3200 K for 4.5 ps, cooled it to 1400 K in 9 ps and then to 100 K, and relaxed it. r²SCAN in VASP at 420 eV (PAW, Γ point, dipole correction) then relaxed it for up to 12 steps, towards 0.12 eV/Å. Atoms tagged 0 stayed where the potentials put them, and those tagged 2 moved as one body. A threshold shift is the vacuum step of a blank, which is the same stack with a layer of HfO₂, less this stack's. The learned potential is poor for open 4f shells, so it melted Y in place of Eu, and only the DFT relaxation tells the two apart. There Eu is trivalent, with its 4f electrons held in the core, so their levels are left out of the gap. Our DFT code has no PAW file of Eu, Gd or Yb with 4f in the core, so VASP calculated these cells. The undoped ones are our DFT code's.", "check_against_measurements": "This method missed its check: for six elements, differences between mean shifts were 0.32 V off, where 0.25 was allowed and predicting no change gives 0.44. That supports a large change's direction, and not its size. The other quantities are unchecked. No measured shift was compared for Ba. No measured shift was compared for Eu.", "limits": "There is no silicon channel, gate metal or fixed charge, and the layer was put at the interface by hand. The potentials have no explicit long-range electrostatics. PET-MAD's energies favour large dipoles more than r²SCAN's do, so it probably exaggerates differences between layers. The slab's free faces can set its gap. The melt's height is fixed by an assumed volume for each oxide, which the added thickness mostly repeats.", "note": "This is one small glass. Its step scatters from glass to glass by 0.6 to 1.2 V, depending on the layer, so only the mean of many is a prediction. A state's shares are of its weight inside VASP's PAW spheres, and another division would give other shares.", "zero_of_the_shifts": "The blank only adds HfO₂ to HfO₂, which should shift nothing, yet its vacuum step lies 0.26 ± 0.05 V from that of the stack with no layer, for an unknown cause. So the zero of these shifts is unsure by about that much, and those from the blank were mostly more negative than the measured ones.", "threshold_shift_of_all_cells_V": {"mean": -1.198, "standard_error": 0.086, "cells": 127, "mean_from_the_stack_with_no_layer": -0.934}, "r2SCAN": {"vacuum_step_hafnia_less_silica_eV": -1.587, "slab_gap_eV": 3.466, "highest_filled_state_shares": {"Si": 0.01, "O": 0.98, "Hf": 0.0, "Ba": 0.01, "Eu": 0.0}, "lowest_empty_state_shares": {"Si": 0.0, "O": 0.17, "Hf": 0.82, "Ba": 0.0, "Eu": 0.0}, "threshold_shift_V": 0.047, "largest_force_left_eV_per_angstrom": 0.089, "dopants": {"Ba": {"effective_coordination_number": 5.81, "oxygen_bond_angstrom": 2.744, "share_of_its_oxygens_on_Si": 0.47, "share_of_its_oxygens_on_Hf": 0.6}, "Eu": {"effective_coordination_number": 4.93, "oxygen_bond_angstrom": 2.28, "share_of_its_oxygens_on_Si": 0.6, "share_of_its_oxygens_on_Hf": 0.5}}, "Si_O_Si_bridges": 42, "oxygens_on_one_Si": 12, "O_O_bonds": 0}, "structure_from_the_learned_potentials": {"cell_angstrom": [10.5, 10.5, 30.0], "elements": "Si O Si O O O O Si Si Si O Si Si O O O O O Si O O O Si Si O O Si O O Si Si O Si O O O O O Si O O Si O O O O O Si Si O O O O Si Si O O O O O O Si Si O O O O Si O Si O O O Hf Hf O Hf Hf O Hf Hf O O O O O O O O O Hf Hf Hf O O O O O O O Hf Hf Hf Hf O O O O Hf O O O Hf O O Hf O O O O O Hf O O O O O Hf O O O O Hf O Hf Hf Hf Hf O O O O O Hf Ba O O Ba O O Eu O Eu Ba O O Ba O Ba O Ba", "tags": "11111001000011011001110101010110000100111000010100101100000111001011101122211121121121111122211112121112121211111212221211212212111211111211122111111111111111111", "positions_angstrom": [[6.383, 6.775, 9.831], [0.26, 9.743, 15.188], [1.189, 3.86, 10.811], [1.181, 9.473, 11.585], [7.121, 0.845, 9.646], [4.228, 0.771, 6.154], [3.615, 0.023, 8.508], [10.257, 6.256, 10.266], [8.544, 1.323, 6.27], [1.654, 8.799, 6.774], [7.317, 7.693, 6.251], [6.32, 3.353, 6.306], [10.085, 9.144, 11.414], [7.962, 3.332, 9.561], [10.498, 6.438, 8.695], [4.917, 7.051, 9.238], [9.893, 7.707, 10.777], [3.289, 8.769, 6.605], [4.272, 9.977, 7.123], [8.957, 5.376, 10.757], [4.915, 1.189, 13.843], [1.214, 7.397, 14.286], [1.027, 1.058, 5.985], [6.669, 2.393, 9.296], [3.034, 5.487, 8.171], [7.165, 10.184, 12.6], [7.544, 6.204, 6.894], [2.5, 7.335, 10.114], [8.376, 9.32, 8.134], [4.151, 10.419, 13.109], [5.199, 4.321, 11.122], [3.107, 3.1, 7.28], [0.102, 6.146, 7.115], [7.594, 2.522, 5.721], [7.888, 10.376, 5.854], [8.021, 3.32, 12.255], [9.104, 5.886, 6.587], [1.35, 9.315, 8.316], [1.539, 0.566, 11.686], [9.436, 10.259, 10.362], [0.927, 5.471, 11.08], [2.081, 4.222, 7.815], [1.308, 1.248, 7.591], [0.946, 4.78, 6.808], [2.177, 1.953, 5.207], [10.248, 3.113, 10.904], [8.712, 1.345, 7.914], [6.369, 8.837, 12.218], [7.343, 9.203, 6.854], [6.665, 4.953, 6.313], [7.166, 3.177, 15.244], [1.139, 9.95, 5.727], [4.791, 9.411, 12.025], [3.488, 6.305, 9.483], [8.544, 0.18, 9.038], [5.803, 9.532, 7.246], [6.145, 2.661, 7.784], [0.892, 7.412, 6.466], [7.179, 6.339, 8.472], [6.342, 5.484, 10.864], [1.537, 3.699, 9.242], [8.766, 3.738, 10.894], [2.012, 0.276, 8.702], [4.918, 3.121, 5.469], [2.152, 3.382, 11.983], [10.025, 1.533, 5.625], [1.664, 0.968, 10.121], [10.432, 8.356, 14.358], [5.505, 2.933, 10.31], [3.613, 2.255, 5.98], [6.823, 8.051, 10.787], [6.249, 7.741, 13.391], [1.941, 9.612, 22.944], [8.947, 7.941, 24.074], [0.208, 5.504, 22.466], [0.223, 6.632, 20.458], [8.982, 2.633, 21.884], [0.252, 1.214, 14.701], [8.956, 4.514, 22.972], [5.619, 4.152, 15.965], [5.48, 7.78, 20.307], [7.198, 6.696, 24.202], [4.565, 2.381, 16.369], [7.047, 1.004, 21.627], [5.445, 1.548, 23.649], [3.585, 9.565, 14.39], [2.212, 6.82, 18.248], [5.546, 10.381, 16.414], [3.771, 8.795, 20.457], [4.971, 2.074, 19.735], [3.688, 0.213, 23.481], [7.189, 0.212, 23.493], [5.444, 7.949, 24.068], [3.694, 6.195, 20.528], [3.661, 3.61, 21.434], [2.227, 1.649, 14.991], [3.415, 0.483, 17.799], [3.7, 9.135, 24.784], [7.231, 8.744, 20.657], [8.948, 1.544, 23.664], [0.232, 0.746, 19.444], [3.747, 0.574, 15.825], [3.457, 0.215, 19.795], [3.708, 5.507, 22.464], [6.529, 5.94, 16.253], [1.946, 1.548, 23.646], [7.299, 6.108, 20.399], [1.936, 7.042, 22.268], [8.842, 2.534, 16.69], [3.669, 1.04, 21.677], [8.981, 1.698, 20.065], [3.908, 4.824, 15.164], [1.902, 2.587, 21.892], [5.458, 4.521, 22.961], [10.28, 1.352, 17.611], [0.187, 0.21, 23.492], [5.438, 7.041, 22.262], [3.697, 6.694, 24.205], [5.869, 3.965, 17.963], [0.193, 9.13, 24.793], [5.148, 3.976, 12.696], [7.576, 0.15, 19.874], [7.187, 9.134, 24.793], [8.651, 7.071, 18.272], [1.957, 4.518, 22.963], [0.198, 6.69, 24.211], [7.196, 3.546, 21.456], [7.212, 5.505, 22.464], [0.202, 3.663, 21.378], [5.63, 10.203, 19.238], [8.686, 1.065, 15.054], [5.446, 9.614, 22.932], [5.578, 1.412, 17.912], [9.329, 9.59, 19.542], [7.172, 5.636, 18.2], [8.914, 7.606, 20.18], [5.427, 2.6, 21.817], [1.944, 7.944, 24.073], [1.97, 1.861, 19.855], [10.3, 3.102, 15.471], [0.275, 1.086, 21.683], [8.95, 7.038, 22.266], [8.941, 9.608, 22.947], [2.087, 7.561, 20.063], [2.947, 7.191, 12.474], [5.59, 7.016, 18.506], [7.534, 1.166, 17.95], [4.172, 7.431, 16.307], [8.649, 4.311, 17.619], [9.647, 8.898, 12.967], [3.368, 3.11, 13.667], [3.852, 5.105, 10.626], [7.203, 1.685, 13.478], [7.924, 9.313, 16.26], [3.001, 0.76, 12.34], [1.596, 9.647, 19.64], [7.786, 5.834, 13.452], [9.276, 7.47, 15.111], [3.38, 4.166, 18.894], [0.446, 1.167, 12.725], [0.123, 5.896, 16.686]]}, "structure_after_r2SCAN": {"cell_angstrom": [10.5, 10.5, 30.0], "elements": "Si O Si O O O O Si Si Si O Si Si O O O O O Si O O O Si Si O O Si O O Si Si O Si O O O O O Si O O Si O O O O O Si Si O O O O Si Si O O O O O O Si Si O O O O Si O Si O O O Hf Hf O Hf Hf O Hf Hf O O O O O O O O O Hf Hf Hf O O O O O O O Hf Hf Hf Hf O O O O Hf O O O Hf O O Hf O O O O O Hf O O O O O Hf O O O O Hf O Hf Hf Hf Hf O O O O O Hf Ba O O Ba O O Eu O Eu Ba O O Ba O Ba O Ba", "tags": "11111001000011011001110101010110000100111000010100101100000111001011101122211121121121111122211112121112121211111212221211212212111211111211122111111111111111111", "positions_angstrom": [[6.37, 6.755, 9.804], [0.214, 9.701, 15.179], [1.109, 3.854, 10.752], [1.184, 9.509, 11.549], [7.135, 0.872, 9.676], [4.228, 0.771, 6.154], [3.615, 0.023, 8.508], [10.254, 6.285, 10.256], [8.544, 1.323, 6.27], [1.654, 8.799, 6.774], [7.317, 7.693, 6.251], [6.32, 3.353, 6.306], [10.094, 9.166, 11.394], [7.92, 3.394, 9.478], [10.498, 6.438, 8.695], [4.898, 7.042, 9.235], [9.905, 7.729, 10.77], [3.289, 8.769, 6.605], [4.272, 9.977, 7.123], [8.927, 5.427, 10.696], [4.882, 1.14, 13.635], [1.232, 7.398, 14.258], [1.027, 1.058, 5.985], [6.655, 2.407, 9.293], [3.034, 5.487, 8.171], [7.124, 10.01, 12.629], [7.544, 6.204, 6.894], [2.465, 7.313, 10.1], [8.376, 9.32, 8.134], [4.119, 10.427, 12.825], [5.194, 4.325, 11.149], [3.107, 3.1, 7.28], [0.102, 6.146, 7.115], [7.594, 2.522, 5.721], [7.888, 10.376, 5.854], [7.954, 3.407, 12.162], [9.104, 5.886, 6.587], [1.35, 9.315, 8.316], [1.459, 0.625, 11.649], [9.425, 10.277, 10.361], [0.887, 5.458, 11.082], [2.081, 4.222, 7.815], [1.308, 1.248, 7.591], [0.946, 4.78, 6.808], [2.177, 1.953, 5.207], [10.167, 3.12, 10.822], [8.712, 1.345, 7.914], [6.258, 8.772, 12.097], [7.343, 9.203, 6.854], [6.665, 4.953, 6.313], [7.13, 3.162, 15.092], [1.139, 9.95, 5.727], [4.772, 9.472, 11.713], [3.477, 6.292, 9.484], [8.544, 0.18, 9.038], [5.803, 9.532, 7.246], [6.145, 2.661, 7.784], [0.892, 7.412, 6.466], [7.179, 6.339, 8.472], [6.329, 5.471, 10.839], [1.497, 3.698, 9.207], [8.713, 3.801, 10.812], [2.012, 0.276, 8.702], [4.918, 3.121, 5.469], [2.066, 3.319, 11.883], [10.025, 1.533, 5.625], [1.57, 0.998, 10.075], [10.431, 8.342, 14.306], [5.507, 2.925, 10.349], [3.613, 2.255, 5.98], [6.854, 8.025, 10.72], [5.908, 7.628, 13.184], [1.779, 9.639, 22.512], [8.785, 7.968, 23.643], [0.046, 5.531, 22.034], [0.068, 6.654, 20.041], [8.809, 2.662, 21.459], [0.183, 1.189, 14.763], [8.794, 4.542, 22.54], [5.523, 4.206, 15.632], [5.346, 7.862, 19.91], [7.035, 6.723, 23.77], [4.548, 2.364, 15.951], [6.937, 1.07, 21.228], [5.283, 1.576, 23.217], [3.525, 9.534, 14.074], [2.077, 6.819, 17.892], [5.476, 10.329, 16.189], [3.614, 8.816, 20.055], [4.842, 2.149, 19.373], [3.526, 0.24, 23.05], [7.027, 0.24, 23.061], [5.282, 7.976, 23.636], [3.525, 6.216, 20.117], [3.492, 3.64, 21.03], [2.147, 1.606, 14.924], [3.362, 0.572, 17.473], [3.537, 9.162, 24.353], [7.105, 8.781, 20.27], [8.785, 1.572, 23.233], [0.111, 0.733, 19.049], [3.74, 0.513, 15.505], [3.313, 0.236, 19.426], [3.545, 5.535, 22.033], [6.467, 5.946, 15.894], [1.784, 1.576, 23.215], [7.134, 6.154, 20.004], [1.774, 7.069, 21.836], [8.665, 2.588, 16.447], [3.513, 1.081, 21.269], [8.871, 1.727, 19.64], [3.714, 4.886, 15.084], [1.738, 2.618, 21.474], [5.296, 4.548, 22.53], [10.198, 1.27, 17.187], [0.024, 0.238, 23.06], [5.276, 7.068, 21.83], [3.535, 6.721, 23.773], [5.677, 4.055, 17.606], [0.031, 9.158, 24.361], [5.145, 4.011, 12.739], [7.457, 0.18, 19.51], [7.024, 9.161, 24.361], [8.485, 7.116, 17.904], [1.794, 4.546, 22.531], [0.036, 6.717, 23.779], [7.036, 3.588, 21.04], [7.05, 5.532, 22.032], [0.037, 3.686, 20.97], [5.488, 10.258, 18.959], [8.623, 1.058, 14.879], [5.284, 9.641, 22.501], [5.442, 1.454, 17.584], [9.204, 9.61, 19.174], [7.027, 5.688, 17.866], [8.772, 7.649, 19.788], [5.26, 2.65, 21.407], [1.781, 7.971, 23.641], [1.811, 1.884, 19.457], [10.208, 3.158, 15.351], [0.122, 1.098, 21.268], [8.788, 7.065, 21.835], [8.779, 9.635, 22.515], [1.952, 7.582, 19.68], [2.963, 7.189, 12.44], [5.459, 7.094, 18.123], [7.394, 1.197, 17.637], [3.973, 7.421, 15.978], [8.487, 4.33, 17.415], [9.659, 8.92, 12.937], [3.236, 3.113, 13.616], [3.844, 5.093, 10.633], [7.174, 1.651, 13.285], [7.848, 9.291, 16.035], [2.964, 0.841, 12.185], [1.47, 9.666, 19.227], [7.75, 5.91, 13.32], [9.245, 7.426, 14.966], [3.174, 4.178, 18.448], [0.399, 1.161, 12.748], [0.038, 5.818, 16.47]]}, "run_times": ["melt and quench of 2 cells with the learned potential PET-MAD, 64 runs (161 atoms): 1,944 to 5,264 s each on 4 vCPUs (AMD EPYC, Intel Xeon).", "r²SCAN relaxation in VASP, 128 runs (161 atoms): 1,142 to 6,429 s each on 16 vCPUs (AMD EPYC, Intel Xeon).", "HSE06 single point in VASP, 4 runs (161 atoms): 1,401 to 2,580 s each on 16 vCPUs (AMD EPYC)."]}